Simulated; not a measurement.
{"formula": "RbTa(AsO4)2", "space_group": "C2/m", "property": "relaxed structure and formation energy", "method": {"name": "r²SCAN", "program": "dft", "known_error": "On oxides and halides in our tests, it missed measured formation enthalpies by 0.07 eV per atom and volumes by 1% on average. Its competing phases and elements may have used any of our builds. Put on one zero, their energies agreed within 0.13 meV per atom in nine of ten, but about one magnetic run in fifty ended in another state."}, "notes": ["A learned potential took the relaxation's first steps, and DFT finished it. No distortion of lower symmetry was looked for, except any that an order of spins or orbitals brings, so the crystal may be unstable against one.", "The values with spin–orbit coupling rest on a further run, with no atom moved. All the others leave it out.", "The hull is built from a list of measured and predicted phases of these elements, in the same method. Most of those were relaxed by a learned potential and then loosely by DFT, which in a few left the potential's cell as it was.", "In our tests the cohesive energies of 22 transition metals missed by 0.4 eV per atom on average, and a compound carries its elements' errors in proportion.", "A label such as O1 counts that element's sites, in the structure's order.", "The formation energy is relative to bcc Rb, bcc Ta, black As (not its usual form) and O₂ molecules.", "Our list of phases has no other structure of this formula, so none was compared.", "In a wide-gap oxide of Ti, V, Nb, Ta, Mo or W, the gap in r²SCAN is typically 0 to 15% below the measured edge of absorption, by our tests."], "values": {"formation_energy_eV_per_atom": -2.002, "energy_above_hull_meV_per_atom": 0, "cohesive_energy_eV_per_atom": 5.1, "band_gap_eV": 3.61, "gap_is_direct": false, "least_direct_gap_eV": 3.64, "density_g_per_cm3": 4.48, "volume_Å3_per_atom": 16.8, "magnetic_order": "none", "formation_energy_with_spin_orbit_eV_per_atom": -2.0, "band_gap_with_spin_orbit_eV": 3.58, "least_direct_gap_with_spin_orbit_eV": 3.61, "dimensions_of_bonding": 3, "is_polar": false, "nearest_neighbours_Å": {"As–O": 1.62, "Ta–O": 1.95, "Rb–O": 2.98}, "neighbours": {"Rb": "10 O (2 at 2.98, 4 at 3.16 and 4 at 3.29 Å)", "Ta": "6 O (2 at 1.95 and 4 at 1.98 Å) [TaO₆ octahedron]", "As": "4 O (1 at 1.62 and 3 at 1.71 Å) [AsO₄ tetrahedron, angles 105 to 117°]", "O1": "1 As at 1.71 Å and 1 Ta at 1.95 Å (As–O–Ta 148°)", "O2": "1 As at 1.62 Å and 3 Rb (1 at 2.98 and 2 at 3.29 Å)", "O3": "1 As at 1.71 Å, 1 Ta at 1.98 Å (As–O–Ta 142°) and 1 Rb at 3.16 Å"}, "lowest_mixture_of_other_formulas": [{"formula": "TaO(AsO4)", "space_group": "Cmc2_1", "share_of_atoms": 0.583, "formation_energy_eV_per_atom": -2.227, "structure_is_from": "our own calculations"}, {"formula": "RbAsO3", "space_group": "P2_1/c", "share_of_atoms": 0.417, "formation_energy_eV_per_atom": -1.665, "structure_is_from": "Alexandria"}], "energy_above_that_mixture_meV_per_atom": -9}, "structure": {"cell": {"a": 8.721, "b": 5.465, "c": 8.485, "beta": 94.25}, "sites": [["Rb", "2a", 0, 0, 0], ["Ta", "2c", 0, 0, 0.5], ["As", "4i", 0.365, 0, 0.7036], ["O", "4i", 0.2203, 0, 0.5569], ["O", "4i", 0.3141, 0, 0.8838], ["O", "8j", 0.025, 0.2522, 0.3365]], "relaxed_in": "r²SCAN", "before_relaxation": {"source": "a calculated one, made by putting other elements into a structure from the Materials Project or the Crystallography Open Database and relaxing it with the learned potential PET-OMat", "space_group": "C2/m", "cell": {"a": 8.989, "b": 5.524, "c": 8.743, "beta": 93.22}, "sites": [["Rb", "2a", 0, 0, 0], ["Ta", "2c", 0, 0, 0.5], ["As", "4i", 0.3588, 0, 0.7018], ["O", "4i", 0.2126, 0, 0.563], ["O", "4i", 0.312, 0, 0.8823], ["O", "8j", 0.0328, 0.251, 0.3413]]}}, "notes_on_the_results": {"notes": ["Through its 6 O, Ta shares corners with 6 As. Through its 4 O, As shares corners with 3 Ta. That count leaves out Rb.", "The relaxed crystal is itself among the listed phases, one from Alexandria.", "No moments survive from a start with parallel spins.", "The band gap is indirect, from the zone-boundary point k = (1, 0, 0) to the zone-boundary point k = (1, 0, −0.5). The least direct gap lies at the zone-boundary point k = (1, 0, 0). Here k is in the reciprocal axes of the conventional cell."]}, "run_times": {"relaxation_and_ground_state": ["The learned potential PET-MAD, first guess at the structure, which DFT may not use (12 atoms): 13 s on 4 vCPUs (AMD EPYC).", "r²SCAN single point, 3 runs (12 atoms): from 9 s (36 k-points) to 25 s (196 k-points) on 4 vCPUs (Intel Xeon), summing to 49 s.", "r²SCAN relaxation (12 atoms, 50 k-points, 7 steps): 25 s on 4 vCPUs (Intel Xeon).", "r²SCAN single point with band energies, 2 runs (12 atoms, 50 k-points): 9 s (bands at 10 k-points) and 17 s (bands at 80 k-points) on 4 vCPUs (Intel Xeon).", "r²SCAN+SOC single point with band energies (12 atoms, 36 k-points, bands at 11 k-points): 8 s on 16 vCPUs (AMD EPYC).", "Together these used 9.7 vCPU-minutes."]}}